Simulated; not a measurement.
{"material": "amorphous Al₅₆Hf₃₄Ti₁₀ oxide", "family": "amorphous high-κ oxides", "design": {"base": "Al", "second": "Ti", "second_percent": 10, "third": "Hf", "third_percent": 34, "fourth": null, "fourth_percent": 0, "nitrogen": 0}, "nominal_atomic_percent": {"Al": 20.59, "Hf": 12.5, "O": 63.24, "Ti": 3.68}, "method": "One cell of this glass, which learned potentials quenched from the melt and DFT then relaxed. One cell's values scatter about the glass's. Springs kept the hot anions from pairing. So fast a quench leaves more disorder than a real glass has, and the composition may really crystallise or unmix. VASP then calculated the cells in r²SCAN+rVV10 at one k-point, without spin. A learned potential proposes how the ions follow a strain or a field, and directions in which it slides are pinned. That can leave one cell's modulus a fifth too high. The moduli are Voigt's averages, an upper bound. Neighbours are counted within 1.32 times the cation's usual distance to its three nearest anions, and their means are over the cations. The mean bond length averages each kind of bond's median. The formation energy is from the elements' crystals and molecules, with no correction. The electrons' responses are plain r²SCAN's. The spectrum is of independent electrons on a finer mesh, with the empty bands raised by HSE06's shift. Tauc's line is fitted where α is 30,000 to 100,000 per cm, and no gap is given where it ends well below the cells' lowest transitions. The index is at 633 nm, from ε∞ in a finite field, with that spectrum's dispersion.", "check_against_measurements": {"summary": "Against measurements on dense films and bulk glasses of oxides and oxynitrides, this method's mean error, and its root-mean-square error in a change, were: density 1% low and 5% (45 cases); Young's modulus 18% low and 21% (29 cases); index 1% high and 3% (34 cases); dielectric constant κ 3% low and 37% (76 cases); Tauc gap 13% low and 23% (31 cases, and 1 with no value). Over amorphous materials of all sorts, they were 1% high and 2% for 50 bond lengths, and 1% high and 13% for 53 coordination numbers. No formation energy or thermal conductivity was compared.", "properties": {"density": {"bar": "met", "least_change_taken_as_resolved": "12%"}, "Young's modulus": {"bar": "missed, with an error in a change of 21% (23% among films), against a bar of 11% and 64% for predicting no change", "least_change_taken_as_resolved": "26%"}, "refractive index": {"bar": "missed, with an error in a change of 4.1% among films, against a bar of 3.5% and 19% for predicting no change", "least_change_taken_as_resolved": "7%"}, "dielectric constant κ": {"bar": "missed, with an error in a change of 37% (45% among films), against a bar of 15% and 90% for predicting no change", "least_change_taken_as_resolved": "57%"}, "Tauc gap": {"bar": "missed, with an error in a change of 23%, against a bar of 9% and 39% for predicting no change", "least_change_taken_as_resolved": "26%"}, "mean bond length": {"bar": "missed, with an error in a change of 2.7% among films, against a bar of 2% and 22% for predicting no change", "least_change_taken_as_resolved": "4%"}, "mean coordination number": {"bar": "missed, with an error in a change of 13% (15% among films), against a bar of 10% and 69% for predicting no change", "least_change_taken_as_resolved": "17%"}}}, "atoms_in_the_cell": {"Al": 20, "Hf": 12, "O": 62, "Ti": 4}, "density_g_per_cm3": 5.812, "youngs_modulus_gpa": 137.047, "mean_coordination": 5.333, "mean_bond_length_angstrom": 1.948, "formation_energy_ev_per_atom": -3.393, "static_dielectric_constant": 15.595, "refractive_index": 1.937, "tauc_gap_ev": 4.292, "bulk_modulus_gpa": 124.994, "shear_modulus_gpa": 52.02, "electronic_dielectric_constant": 3.648, "hse06_gap_between_levels_at_gamma_ev": 3.998, "failures": [], "structure_from_the_learned_potential": {"cubic_cell_side_angstrom": 10.333, "positions_angstrom": {"Al": [[6.887, 3.386, 8.59], [10.301, 9.254, 3.199], [3.809, 8.865, 7.804], [2.243, 9.909, 1.214], [7.099, 8.596, 8.377], [2.946, 6.044, 2.826], [2.089, 6.442, 8.119], [1.94, 0.423, 3.936], [4.11, 4.449, 8.926], [1.306, 1.745, 9.667], [1.997, 1.08, 6.808], [4.082, 1.596, 8.464], [10.29, 9.097, 0.147], [7.536, 8.696, 4.61], [8.17, 6.162, 6.746], [0.466, 2.827, 4.68], [6.677, 2.179, 1.196], [6.581, 4.137, 5.305], [6.081, 5.106, 0.712], [9.242, 3.654, 6.641]], "Hf": [[0.178, 9.043, 6.808], [8.766, 4.697, 2.72], [9.962, 1.896, 1.631], [7.61, 8.251, 1.435], [4.884, 1.098, 4.883], [8.564, 0.721, 9.149], [9.104, 5.809, 9.635], [7.967, 0.98, 5.996], [5.234, 6.338, 6.905], [3.528, 2.691, 1.722], [5.818, 6.347, 3.516], [5.249, 10.073, 0.253]], "O": [[0.915, 8.85, 1.744], [5.698, 7.968, 0.618], [4.342, 2.355, 3.503], [3.645, 8.999, 0.908], [9.163, 0.063, 0.813], [8.272, 4.731, 5.588], [2.578, 0.853, 2.334], [9.518, 7.17, 6.128], [1.348, 0.034, 10.132], [3.079, 7.657, 9.008], [5.086, 3.07, 8.498], [3.948, 7.319, 3.652], [10.308, 3.352, 3.109], [5.048, 5.747, 9.685], [6.468, 8.159, 3.215], [7.422, 4.552, 9.875], [8.177, 2.745, 1.881], [8.708, 8.677, 3.119], [9.814, 9.159, 8.727], [9.265, 4.968, 7.839], [8.932, 9.568, 5.49], [1.483, 7.204, 6.649], [1.857, 6.496, 4.212], [3.949, 1.432, 0.095], [5.125, 5.277, 5.15], [2.972, 4.122, 10.162], [9.916, 2.095, 9.756], [7.507, 10.17, 7.607], [2.265, 9.635, 7.088], [3.474, 9.92, 4.454], [3.99, 7.875, 6.254], [0.175, 0.743, 7.106], [3.917, 1.368, 6.601], [6.893, 4.57, 3.547], [2.316, 2.048, 8.303], [1.43, 2.668, 0.884], [2.391, 6.555, 1.183], [8.164, 2.48, 7.639], [0.545, 4.241, 5.802], [7.22, 9.447, 9.949], [7.953, 7.066, 8.328], [1.119, 9.141, 4.569], [4.579, 10.237, 8.627], [6.428, 2.389, 5.506], [1.767, 1.731, 5.105], [0.963, 5.799, 9.348], [9.256, 7.604, 0.411], [6.525, 4.81, 7.283], [5.479, 3.464, 1.173], [0.176, 0.692, 3.191], [6.986, 1.832, 9.803], [4.734, 5.855, 1.868], [5.506, 8.02, 8.034], [9.936, 4.847, 0.958], [6.915, 7.201, 5.663], [7.373, 6.121, 1.63], [3.457, 5.39, 7.601], [2.481, 4.382, 2.417], [9.283, 2.333, 5.364], [6.55, 10.216, 4.938], [9.728, 6.071, 3.689], [6.119, 0.623, 1.769]], "Ti": [[4.033, 7.175, 0.342], [0.371, 6.048, 5.229], [1.532, 4.854, 0.695], [2.837, 8.123, 4.914]]}}, "structure_relaxed_by_dft": {"cubic_cell_side_angstrom": 10.336, "positions_angstrom": {"Al": [[6.89, 3.375, 8.595], [10.303, 9.244, 3.219], [3.797, 8.865, 7.796], [2.244, 9.918, 1.222], [7.102, 8.602, 8.364], [2.958, 6.048, 2.835], [2.084, 6.435, 8.131], [1.942, 0.429, 3.942], [4.108, 4.441, 8.947], [1.305, 1.755, 9.679], [1.981, 1.088, 6.82], [4.072, 1.601, 8.463], [10.298, 9.082, 0.154], [7.537, 8.706, 4.594], [8.169, 6.162, 6.734], [0.478, 2.844, 4.675], [6.683, 2.184, 1.184], [6.57, 4.147, 5.313], [6.083, 5.117, 0.716], [9.25, 3.66, 6.641]], "Hf": [[0.177, 9.036, 6.807], [8.755, 4.683, 2.719], [9.962, 1.882, 1.636], [7.617, 8.281, 1.426], [4.898, 1.119, 4.891], [8.59, 0.708, 9.14], [9.109, 5.805, 9.637], [7.985, 0.988, 5.988], [5.231, 6.328, 6.939], [3.533, 2.697, 1.722], [5.835, 6.37, 3.528], [5.251, 10.077, 0.24]], "O": [[0.913, 8.86, 1.753], [5.705, 7.978, 0.599], [4.349, 2.364, 3.504], [3.645, 9.003, 0.913], [9.154, 0.036, 0.811], [8.272, 4.73, 5.583], [2.58, 0.858, 2.342], [9.508, 7.179, 6.103], [1.334, 0.049, 10.154], [3.081, 7.656, 9.006], [5.086, 3.067, 8.514], [3.962, 7.333, 3.642], [10.314, 3.344, 3.1], [5.047, 5.754, 9.682], [6.463, 8.19, 3.193], [7.424, 4.554, 9.88], [8.178, 2.74, 1.887], [8.72, 8.645, 3.119], [9.835, 9.127, 8.734], [9.275, 4.979, 7.833], [8.947, 9.579, 5.466], [1.457, 7.212, 6.688], [1.875, 6.517, 4.227], [3.935, 1.434, 0.091], [5.127, 5.299, 5.159], [2.981, 4.116, 10.19], [9.916, 2.092, 9.781], [7.542, 10.16, 7.596], [2.253, 9.647, 7.093], [3.485, 9.932, 4.463], [3.964, 7.837, 6.265], [0.143, 0.746, 7.136], [3.913, 1.375, 6.607], [6.887, 4.572, 3.549], [2.304, 2.059, 8.309], [1.43, 2.674, 0.899], [2.391, 6.551, 1.19], [8.174, 2.482, 7.638], [0.555, 4.253, 5.794], [7.218, 9.452, 9.93], [7.936, 7.059, 8.313], [1.131, 9.138, 4.576], [4.565, 10.24, 8.626], [6.435, 2.394, 5.515], [1.75, 1.722, 5.122], [0.968, 5.784, 9.363], [9.256, 7.597, 0.406], [6.526, 4.792, 7.277], [5.48, 3.469, 1.166], [0.179, 0.677, 3.193], [6.998, 1.827, 9.797], [4.739, 5.877, 1.864], [5.508, 8.041, 8.01], [9.929, 4.833, 0.956], [6.916, 7.194, 5.624], [7.374, 6.128, 1.638], [3.448, 5.377, 7.619], [2.485, 4.389, 2.431], [9.298, 2.346, 5.356], [6.56, 10.226, 4.934], [9.751, 6.049, 3.681], [6.137, 0.618, 1.754]], "Ti": [[4.03, 7.188, 0.353], [0.37, 6.058, 5.224], [1.525, 4.839, 0.711], [2.86, 8.142, 4.898]]}}, "run_times": ["melt and quench on the learned potential PET-MAD-S 1.6 (with VASP's single points, to correct its pressure), 6 runs (98 to 103 atoms): 6,436 to 7,456 s each on 4 vCPUs (AMD EPYC).", "r²SCAN+rVV10 relaxation in VASP, 6 runs (98 to 103 atoms): 226 to 747 s each on 16 vCPUs (AMD EPYC, Intel Xeon).", "r²SCAN response to a field in VASP, 4 runs (98 atoms): 541 to 2,013 s each on 16 vCPUs (AMD EPYC, Intel Xeon).", "r²SCAN+rVV10 force constants in VASP, 4 runs (98 atoms): 484 to 918 s each on 16 vCPUs (AMD EPYC).", "r²SCAN+rVV10 elastic constants in VASP, 6 runs (98 to 103 atoms): 576 to 1,250 s each on 16 vCPUs (AMD EPYC, Intel Xeon).", "HSE06 levels in VASP, 4 runs (98 atoms): 160 to 258 s each on 16 vCPUs (AMD EPYC, Intel Xeon).", "r²SCAN optical spectrum in VASP, 4 runs (98 atoms): 367 to 786 s each on 16 vCPUs (AMD EPYC, Intel Xeon)."]}